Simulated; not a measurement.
{"formula": "CsO2", "space_group": "I4/mmm", "property": "relaxed structure and ground state", "method": {"name": "BLYP", "program": "dft", "in_general": "The crystal is relaxed with density functional theory in a plane-wave PAW code, using BLYP, a GGA functional, with spin. DFT starts from a learned potential's guess (PET-MAD or PET-OMat) where that lies near the starting structure, and from the starting structure too where the guess goes far. A few collinear magnetic orders are tried wherever a moment survives, and the relaxation keeps the starting symmetry unless such an order lowers it. All this is at 0 K, for perfectly ordered crystals, without zero-point energy, spin–orbit coupling, a Hubbard U or long-range dispersion forces.", "caveats": ["The ground state's runs didn't search the filling of the open d or f shell, so a state of lower energy, perhaps with a gap, may have been missed."]}, "caution": "Some of these results are doubtful; see the notes after them.", "structure": {"cell": {"a": 4.556, "c": 7.491}, "sites": [["Cs", "2a", 0, 0, 0], ["O", "4e", 0, 0, 0.4095]], "relaxed_in": "BLYP", "starting_structure": "a calculated one from the Materials Project", "before_relaxation": {"space_group": "I4/mmm", "cell": {"a": 4.366, "c": 7.254}, "sites": [["Cs", "2a", 0, 0, 0], ["O", "4e", 0, 0, 0.4077]]}}, "values": {"volume_Å3_per_atom": 25.92, "density_g_per_cm3": 3.52, "formation_energy_eV_per_atom": -0.896, "band_gap_eV": 0.0, "magnetic_order": "ferromagnetic", "net_spin_moment_μB_per_formula_unit": 1.0, "largest_atomic_spin_moment_μB": 0.32}, "notes_on_the_results": {"notes": ["Relaxed CsO₂: space group I4/mmm, 3 atoms in the primitive cell, 25.92 Å³ per atom, 3.52 g/cm³", "Neighbours: Cs has 10 O (2 at 3.07 and 8 at 3.29 Å). O has 1 O at 1.36 Å and 5 Cs (1 at 3.07 and 4 at 3.29 Å).", "Formation energy: −0.896 eV per atom, from bcc Cs (space group Im-3m) and O₂ molecules.", "Magnetism: undecided, since the lowest states are too close to rank with confidence. One has opposed spins and no net moment, and the results here are for another, which is ferromagnetic, with a net moment of 1.00 μB per formula unit (μ₀M = 0.150 T). The moments within atomic spheres, whose radii are about 0.4 of each atom's shortest bond and so grow with it, are O 0.32 μB.", "This is the lowest state found from six collinear starts. On the structure relaxed from parallel spins, rougher runs with fewer k-points give the states these energies in meV per O, by the share of O–O pairs that are opposed: parallel, 0; half at 4.01 Å and half at 4.55 Å, +14.1; half at 4.01 Å and all at 4.55 Å, +17.1; all at 4.01 Å and none at 4.55 Å, +36. With each relaxed and with the full k-points, the best other state lies 3.5 meV per O higher. The list leaves out further states, from +56 up.", "Band gap (BLYP): none, so it is a metal. The density of states at the Fermi level, averaged over about 0.1 eV, is 1.50 per eV per atom. Its spin polarisation is 100%, in favour of the minority spin. It is a half-metal: the majority spin has a gap of 4.15 eV, with the Fermi level 0.85 eV above the gap's lower edge. But its O₂ or O₃ groups have unpaired electrons, which BLYP spreads into a band. The superoxides of K, Rb and Cs are really insulators (Kováčik et al., 2012, arXiv:1206.1423), and this crystal may well be one too."]}, "run_times": {"this_calculation": ["BLYP single point, 8 runs: from 1 s (3 atoms, 245 k-points, light settings) to 9 s (6 atoms, 128 k-points, spin-polarised, light settings) on 4 vCPUs (Intel Xeon), summing to 37 s.", "BLYP single point, 5 runs (spin-polarised): from 2 s (6 atoms, 128 k-points, light settings) to 48 s (6 atoms, 1,728 k-points) on 16 vCPUs, summing to 2.0 min.", "BLYP relaxation (3 atoms, 600 k-points, spin-polarised, 8 steps): 36 s on 4 vCPUs (Intel Xeon).", "BLYP relaxation, 4 runs (spin-polarised): from 13 s (3 atoms, 3,456 k-points, 4 steps) to 39 s (6 atoms, 1,728 k-points, 2 steps) on 16 vCPUs (AMD EPYC), summing to 1.8 min.", "BLYP relaxation (6 atoms, 1,728 k-points, spin-polarised, 9 steps): 12 min on 16 vCPUs (Intel Xeon).", "BLYP single point with band energies, 2 runs (3 atoms, 3,456 k-points, spin-polarised): 22 s (bands at 21 k-points) and 31 s (bands at 219 k-points) on 4 vCPUs (Intel Xeon).", "Together these used 4.4 vCPU-hours."]}}